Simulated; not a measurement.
{"formula": "Ca2LaMoO6", "space_group": "P-1", "property": "magnetic ordering temperature, exchange couplings and magnons", "method": {"name": "r²SCAN+U (U = 2.7 eV on Mo) fit to collinear orders' energies, with a classical Monte Carlo", "program": "The DFT code and UppASD 6.0.2", "known_error": "On oxides and fluorides with a U it was mostly too low, and came within a quarter of the measured ordering temperature for 7 of 9 in our first test but only 1 of 11 in a second, where it gave 0.1 to 2 times the measured one, and it was far too high for a ferromagnetic iodide."}, "notes": ["These values belong to the calculated collinear order, which may well not be the real one, and another order would have others.", "The couplings are from the energies of collinear orders, with the relaxed crystal held. 26 runs were made, in cells of up to 40 atoms. The k-meshes have 16 to 32 points.", "The model leaves out anisotropy, which can hold a collinear order against a small gain.", "The Curie–Weiss temperature is much rougher than an ordering temperature, and can have the wrong sign where couplings compete.", "A coupling's neighbours are the number of such pairs that an atom of its first site has, on average.", "With the same couplings, quantum spins S would have mean-field and Curie–Weiss temperatures (S + 1)/S times as large as these classical ones.", "With a U the couplings and magnons may still be too strong. Classical spins order too low, which can hide that in the temperature.", "The remaining notes are on the crystal's structure and ground state.", "The gap in r²SCAN+U may be too narrow, but a U on Mo or W can also open a gap in a crystal that is really a metal.", "r²SCAN+U can choose the wrong magnetic order, or give one to a crystal that really has none.", "A U can give moments to a compound with one d electron that really has none, as it does the metal SrVO₃, and VO₂, whose ions really pair."], "caution": "Some of these results are doubtful; see the notes after them.", "structure": {"cell": {"a": 5.597, "b": 5.608, "c": 6.354, "alpha": 90.33, "beta": 115.72, "gamma": 119.41}, "sites": [["Ca", "2i", 0.4031, 0.1967, 0.6074], ["La", "1a", 0, 0, 0], ["Mo", "1g", 0, 0.5, 0.5], ["O", "2i", 0.0684, 0.2339, 0.6974], ["O", "2i", 0.1265, 0.3834, 0.3039], ["O", "2i", 0.4603, 0.8278, 0.7032]], "relaxed_in": "r²SCAN+U (U = 2.7 eV on Mo)", "starting_structure": "a calculated one from the Alexandria database"}, "values": {"neel_temperature_K": null, "mean_field_temperature_K": null, "curie_weiss_temperature_K": 0.65, "model_keeps_the_order": false, "magnon_bandwidth_meV": null, "mean_spins_with_what_they_induce_μB": {"Mo": 1.0}, "chief_couplings": [{"pair": "Mo–Mo", "distance_Å": 5.6, "neighbours": 2, "spins": "parallel", "J_meV": 0.45}, {"pair": "Mo–Mo", "distance_Å": 5.6, "neighbours": 2, "spins": "opposed", "J_meV": 0.18}, {"pair": "Mo–Mo", "distance_Å": 5.65, "neighbours": 2, "spins": "opposed", "J_meV": -0.27}, {"pair": "Mo–Mo", "distance_Å": 6.35, "neighbours": 2, "spins": "opposed", "J_meV": 0.05}, {"pair": "Mo–Mo", "distance_Å": 6.39, "neighbours": 2, "spins": "parallel", "J_meV": -0.11}, {"pair": "Mo–Mo", "distance_Å": 6.41, "neighbours": 2, "spins": "parallel", "J_meV": 0.04}, {"pair": "Mo–Mo", "distance_Å": 8.5, "neighbours": 2, "spins": "opposed", "J_meV": -0.04}, {"pair": "Mo–Mo", "distance_Å": 8.56, "neighbours": 2, "spins": "opposed", "J_meV": -0.23}]}, "ground_state": {"method": "r²SCAN+U", "program": "dft", "energy_above_hull_meV_per_atom": 96, "magnetic_order": "antiferromagnetic"}, "notes_on_the_results": {"notes": ["They are fitted to E = −Σ J e·e over pairs of unit vectors, so a positive J favours parallel spins. There are 9 couplings, out to 8.6 Å, which take in those of longer bonds. Of the couplings, 1 is too small to tell from none, and taken as none. The fit misses the energies by 0.01 meV per spin, where those energies span 2.1 meV per spin.", "All of one atom's couplings add up to: Mo +1.37 meV. In such a sum each counts as positive where it favours this order. In the model, parallel spins lie 0.60 meV per spin above this order, with the structure held.", "Cooled in UppASD, the model ends in a spiral or canted state, 0.05 meV per spin below this order. That gain is 7.0% of the cooled state's energy. In that state the Mo–Mo pairs at 5.60 Å that are opposed in this order have a mean cosine of −0.14, and the Mo–Mo pairs at 5.65 Å that are opposed in this order have a mean cosine of −0.47.", "In a classical Monte Carlo (UppASD) the cooled state orders at 3.1 K, against 5.6 K in mean field. Since that state isn't the collinear order that was calculated, neither of its temperatures is given as a value."]}, "run_times": {"this_property": ["r²SCAN+U single point, 26 runs (spin-polarised): from 9 s (20 atoms, 32 k-points) to 27 s (40 atoms, 18 k-points) on 16 vCPUs, summing to 6.6 min.", "UppASD, classical Heisenberg Monte Carlo temperature scan with the model's ground state (2 spins and 16 couplings per cell, supercells of some thousands of spins): 16 s on 16 vCPUs (Intel Xeon).", "Together these used 1.8 vCPU-hours."]}}